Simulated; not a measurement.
{"formula": "MnVTe4", "space_group": "P2/m", "property": "band gap", "method": {"name": "HSE06, without phonons or spin–orbit coupling", "program": "dft", "known_error": "In our tests HSE06 left no gap in two magnets that are measured to have one of about 1 eV or more."}, "notes": ["The calculation keeps the crystal's symmetry, so it could miss a gap that needs orbitals or charges to order, or atoms to pair.", "The remaining notes are on the crystal's structure and ground state.", "r²SCAN+rVV10 can give a metal moments that are too large, or that the real one lacks, and can choose the wrong order."], "structure": {"cell": {"a": 6.665, "b": 3.697, "c": 6.858, "beta": 108.27}, "sites": [["Mn", "1a", 0, 0, 0], ["V", "1e", 0.5, 0.5, 0], ["Te", "2m", 0.2489, 0, 0.7514], ["Te", "2n", 0.2466, 0.5, 0.2458]], "relaxed_in": "r²SCAN+rVV10", "starting_structure": "a calculated one from the Alexandria database"}, "values": {"band_gap_eV": 0.0}, "ground_state": {"method": "r²SCAN+rVV10", "program": "dft", "energy_above_hull_meV_per_atom": 49, "band_gap_eV": 0.0, "band_gap_with_spin_orbit_eV": 0.0, "magnetic_order": "ferromagnetic"}, "notes_on_the_results": {"notes": ["Neither spin has a gap at the Fermi level in HSE06."]}, "run_times": {"this_property": ["HSE06 single point with band energies, 2 runs (6 atoms, 96 k-points, bands at 4 k-points, spin-polarised): 53 to 54 s each on 16 vCPUs (AMD EPYC).", "PBEsol+U single point, 2 runs (6 atoms, 16 k-points, spin-polarised): 7 to 11 s each on 4 vCPUs (AMD EPYC).", "PBEsol+U search for the lowest filling of the orbitals (6 atoms, 16 k-points, spin-polarised, light settings): 98 s on 4 vCPUs (AMD EPYC).", "Together these used 36 vCPU-minutes."]}}